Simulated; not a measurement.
{"guest": "Zn", "face": "NiSi(010)", "about": "Zn in place of Si, from the face inwards. That bears on whether it gathers at the face of a growing film of NiSi, or is buried in it. The face was cut from the crystal with a = 5.16, b = 3.36, c = 5.60 Å, with Ni and Si outermost.", "method": "Plane-wave PAW DFT in VASP 6.6.1, with its usual datasets at 450 eV. rev-vdW-DF2 made the structures, from the proposals of the learned potential PET-MAD. RPBE, BEEF-vdW and r²SCAN+rVV10 are single points on those, with all lengths scaled to each one's own lattice. The face is an ideal one, in a small cell with no other defect, and energies are electronic unless they say otherwise. The slab is Ni28Si28, 10.0 Å thick with its lowest 16 atoms held, in a cell of 0.58 nm² by 23.6 Å. Its k-mesh is 3×3 for structures and 5×5 for energies, which are extrapolated from a Gaussian smearing of 0.2 eV, and have a dipole correction. The slab's runs have no spin, and each state was tested for a magnet from one start in rev-vdW-DF2. Against rev-vdW-DF2's, lengths are +1.0% in RPBE, +0.5% in BEEF-vdW, -0.8% in r²SCAN+rVV10. The guest is counted from solid Zn, and the atom that it replaces from solid Si, which needn't be in equilibrium with this compound.", "search": "One Si atom was replaced in each of 4 of its planes. At each site, PET-MAD relaxed 32 starts up to 1.5 Å off the site, and DFT the lowest one or two that stayed within 2.4 Å of it and left the other atoms on theirs. Any structure in which whole planes of the film had slid was set aside, even if lower, since these values are for the unfaulted film. The guest may be lower between the atoms, on top of the face, or where a neighbour has filled the site, none of which is sought here, and nor is any barrier.", "known_errors": ["Our check against measurements, mostly quoted ones, had only lone atoms in pure metals, with no halogen and only two on a lattice site. It added the interstitials' zero-point energies. For the deepest H's energy against the enthalpy of solution in the bulk, in 14 cases (H), rev-vdW-DF2 was off by a mean 0.11 eV (24% of their mean size), and by 21% in the changes between them, which met our mark. The first figure is 42% in RPBE, 52% in BEEF-vdW and 23% in r²SCAN+rVV10. For the face's state against the deepest, beside the enthalpy of segregation, in 15 cases (C, S, Si and H), rev-vdW-DF2 was off by a mean 0.29 eV (23% of their mean size), and by 56% in the changes between them, which missed our mark. The first figure is 25% in RPBE, 25% in BEEF-vdW and 30% in r²SCAN+rVV10. Those on a lattice site were off by 0.70 eV (50%) and 0.75 eV (79%), against measurements that we had marked beforehand as weak.", "In random samples, the differences between a case's states and tops moved by a mean 0.01 eV (1% of their mean size) and at most 0.10 eV, in 174 cases, with two more k-points each way in rev-vdW-DF2. Lone atoms' formation energies then moved by a mean 0.01 eV (1% of their mean size) and at most 0.14 eV, in 171 cases. The Bader charges' grid wasn't tested.", "Our DFT code, a second code with its own datasets, differed on the energies between states and tops by a mean 0.02 eV (1% of their mean size) and at most 0.14 eV, in 122 cases, and in r²SCAN+rVV10 by a mean 0.02 eV (1% of their mean size) and at most 0.15 eV, in 122 cases. It didn't repeat the formation energies.", "On lattice sites, a larger slab moved those differences in rev-vdW-DF2 by a mean 0.11 eV (13% of their mean size) and at most 0.53 eV, in 18 cases, and the formation energies by a mean 0.09 eV (5% of their mean size) and at most 0.59 eV, in 20 cases.", "Between the atoms, a larger slab moved those differences in rev-vdW-DF2 by a mean 0.08 eV (4% of their mean size) and at most 0.37 eV, in 9 cases, and the formation energies by a mean 0.05 eV (4% of their mean size) and at most 0.20 eV, in 9 cases.", "With three times the starts, on the same potential, 1 of 119 states and 1 of 15 tops were new or over 0.05 eV lower."], "sites": [{"site_under_the_outermost_atoms_Å": 0.0, "the_guest_lies": "in the site", "formation_energy_eV": {"rev-vdW-DF2": 0.19, "RPBE": 0.11, "BEEF-vdW": 0.03, "r²SCAN+rVV10": 0.24, "range": "0.21 eV, 147% of their mean size", "signs": "too near zero to tell"}, "energy_over_that_at_5.0_Å_eV": {"rev-vdW-DF2": -0.51, "RPBE": -0.58, "BEEF-vdW": -0.64, "r²SCAN+rVV10": -0.46, "range": "0.18 eV, 33% of their mean size", "signs": "agree"}, "in_rev-vdW-DF2": {"move_off_the_site_Å": 0.23, "height_over_the_clean_face's_outermost_atoms_Å": 0.19, "nearest_neighbours_Å": {"Ni": [2.44, 2.48, 2.49, 2.55], "Si": [2.73]}, "bader_charge_e": 0.23, "largest_move_of_a_film_atom_Å": 0.1, "it_and_its_neighbours_Å": "Zn 0.00 0.00 0.19; Ni -2.42 -0.19 -0.08; Ni 1.57 -0.11 -1.72; Ni -1.13 2.20 -0.11; Ni -0.73 -1.56 -1.70; Si 0.50 1.99 -1.61"}}, {"site_under_the_outermost_atoms_Å": 1.6, "the_guest_lies": "in the site", "formation_energy_eV": {"rev-vdW-DF2": 0.86, "RPBE": 0.82, "BEEF-vdW": 0.78, "r²SCAN+rVV10": 0.89, "range": "0.11 eV, 13% of their mean size", "signs": "agree"}, "energy_over_that_at_5.0_Å_eV": {"rev-vdW-DF2": 0.16, "RPBE": 0.14, "BEEF-vdW": 0.11, "r²SCAN+rVV10": 0.19, "range": "0.08 eV, 53% of their mean size", "signs": "agree"}, "in_rev-vdW-DF2": {"move_off_the_site_Å": 0.12, "height_over_the_clean_face's_outermost_atoms_Å": -1.65, "nearest_neighbours_Å": {"Ni": [2.38, 2.4, 2.42, 2.42, 2.45, 2.56], "Si": [2.57, 2.68]}, "bader_charge_e": 0.28, "largest_move_of_a_film_atom_Å": 0.23, "it_and_its_neighbours_Å": "Zn 0.00 0.00 -1.65; Ni 1.42 0.90 0.04; Ni -0.09 2.40 -1.63; Ni 0.16 -1.61 -3.45; Ni 0.16 -1.70 0.06; Ni 1.45 0.87 -3.43; Ni -2.40 0.88 -1.60; Si -1.90 -0.74 -0.08; Si -2.03 -0.68 -3.27"}}, {"site_under_the_outermost_atoms_Å": 3.3, "the_guest_lies": "in the site", "formation_energy_eV": {"rev-vdW-DF2": 0.64, "RPBE": 0.61, "BEEF-vdW": 0.6, "r²SCAN+rVV10": 0.63, "range": "0.04 eV, 6% of their mean size", "signs": "agree"}, "energy_over_that_at_5.0_Å_eV": {"rev-vdW-DF2": -0.06, "RPBE": -0.07, "BEEF-vdW": -0.07, "r²SCAN+rVV10": -0.07, "range": "0.01 eV, of values near zero", "signs": "agree"}, "in_rev-vdW-DF2": {"move_off_the_site_Å": 0.08, "height_over_the_clean_face's_outermost_atoms_Å": -3.27, "nearest_neighbours_Å": {"Ni": [2.39, 2.43, 2.44, 2.46, 2.47, 2.53], "Si": [2.67, 2.69]}, "bader_charge_e": 0.28, "largest_move_of_a_film_atom_Å": 0.18, "it_and_its_neighbours_Å": "Zn 0.00 0.00 -3.27; Ni -2.38 -0.17 -3.34; Ni 1.66 -0.05 -1.50; Ni 1.62 -0.06 -5.08; Ni -0.72 -1.58 -1.54; Ni -0.71 -1.55 -5.05; Ni -1.07 2.29 -3.33; Si 0.54 2.06 -1.67; Si 0.53 2.02 -4.96"}}, {"site_under_the_outermost_atoms_Å": 5.0, "the_guest_lies": "in the site", "formation_energy_eV": {"rev-vdW-DF2": 0.7, "RPBE": 0.69, "BEEF-vdW": 0.67, "r²SCAN+rVV10": 0.7, "range": "0.03 eV, 4% of their mean size", "signs": "agree"}, "in_rev-vdW-DF2": {"move_off_the_site_Å": 0.06, "height_over_the_clean_face's_outermost_atoms_Å": -4.95, "nearest_neighbours_Å": {"Ni": [2.39, 2.41, 2.41, 2.44, 2.44, 2.49], "Si": [2.66, 2.69]}, "bader_charge_e": 0.27, "largest_move_of_a_film_atom_Å": 0.15, "it_and_its_neighbours_Å": "Zn 0.00 0.00 -4.95; Ni -0.01 2.39 -4.98; Ni 0.24 -1.63 -6.71; Ni 0.24 -1.65 -3.21; Ni 1.52 0.83 -3.24; Ni 1.51 0.82 -6.69; Ni -2.33 0.86 -4.98; Si -1.96 -0.72 -3.31; Si -1.96 -0.72 -6.65"}}], "run_times": ["rev-vdW-DF2 single points on a crystal at several volumes in VASP, 3 runs (2 to 8 atoms): 395 to 1,259 s each on 16 vCPUs (AMD EPYC).", "RPBE single points on a crystal at several volumes in VASP, 3 runs (2 to 8 atoms): 23 to 200 s each on 16 vCPUs (AMD EPYC).", "BEEF-vdW single points on a crystal at several volumes in VASP, 3 runs (2 to 8 atoms): 263 to 592 s each on 16 vCPUs (AMD EPYC, Intel Xeon).", "r²SCAN+rVV10 single points on a crystal at several volumes in VASP, 3 runs (2 to 8 atoms): 166 to 719 s each on 16 vCPUs (AMD EPYC).", "a search with the learned potential PET-MAD, 5 runs (56 atoms): 39 to 72 s each on 16 vCPUs (AMD EPYC, Intel Xeon).", "rev-vdW-DF2 relaxation of a slab in VASP, with the learned potential PET-MAD choosing the steps, 6 runs (56 atoms): 324 to 600 s each on 16 vCPUs (AMD EPYC, Intel Xeon).", "rev-vdW-DF2 single point on a slab in VASP, with Bader's charges by critic2, 5 runs (56 atoms): 375 to 535 s each on 16 vCPUs (AMD EPYC, Intel Xeon).", "RPBE, BEEF-vdW and r²SCAN+rVV10 single points on a slab in VASP, 5 runs (56 atoms): 2,766 to 4,613 s each on 16 vCPUs (AMD EPYC, Intel Xeon).", "rev-vdW-DF2 test for spin in VASP, 5 runs (56 atoms): 1,442 to 6,676 s each on 16 vCPUs (AMD EPYC, Intel Xeon)."]}